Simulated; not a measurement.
{"title": "A matched pair for the selective deposition of Mo: Mo(CO)₆, with aniline as the inhibitor, on Mo(110) and on SiO₂", "precursor": "Mo(CO)₆ [hexacarbonylmolybdenum]", "inhibitor": "aniline", "co-reactant": "H₂ [hydrogen]", "series": ["Selective deposition: each precursor, after aniline, on two surfaces. The first is bare Mo(110), and the second is amorphous SiO₂ with 4.1 OH per nm²", "Selective deposition: Mo(CO)₆ [hexacarbonylmolybdenum], after each inhibitor, on two surfaces. The first is bare Mo(110), and the second is amorphous SiO₂ with 4.1 OH per nm²"], "method": "Plane-wave PAW DFT, on periodic slabs. Learned potentials quenched any glass and proposed the poses and paths, and r²SCAN+rVV10 refined the lowest, so it gives the structures, bond lengths and charges. The other functionals' energies are single points on those structures, with hybrids only where the slab has a gap. A lower pose or path may exist, and only a few sorts of first reaction were searched. On a layer those were up to three sorts at what is left of the surface, and one attack on the inhibitor.", "known_errors": "Such calculations failed our test of whether they predict a measured selectivity. A kinetic rule, which we fixed beforehand, turned their energies into a call of growth on one surface, on the other, or with no selectivity. It was right for 22 of 50 published cases (44%), where always saying “no selectivity” is right for 25. Of the 25 selective cases it got 6 and had 3 backwards, and it called 9 of the other 25 selective. Where all the functionals agreed it was right for 19 of 38. On 24 further cases it got 11, as does that same guess. This tests the slabs, the energies and that rule together, and says nothing of any one energy's accuracy. The simpler comparisons of rates that are given here weren't tested themselves, and neither they nor the methods' agreement should be read as a forecast of whether or where a film grows. Each surface is one small, ideal patch, which is taken to stay as it is. A rate is that of the most reactive site that was found, however scarce, so a face with few such sites can seem as reactive as one with many. Steps, grain boundaries, dirt, later reactions, the precursor's decomposition in the gas and the growth of nuclei are left out, so a ratio of first steps' rates isn't a film's selectivity. This method's transition states missed our check against measurements: r²SCAN+rVV10 put 18 of 19, mostly of small molecules on silicon and metals, lower against the gas than experiments do, and was off by 0.38 eV on average (76% of their mean size, or 3.7 decades in a rate at 250 °C), and rev-vdW-DF2 by 0.30 eV (59%). A second check judged r²SCAN+rVV10's mean errors by pass marks that we fixed beforehand. Its measurements are mostly of small molecules, and its desorptions mostly of weakly bound ones, near 200 K. The 55 free-energy barriers to desorption from metals were 22% off, mostly too high, which passes, but is no better than guessing one value for all (rev-vdW-DF2 was 30% off, mostly too low, and misses). Without Au and Ag r²SCAN+rVV10's error is 32%, which would miss. The 31 on bare oxides and graphite were 18% off, which passes (rev-vdW-DF2 was 29% off, and misses). The 20 prefactors of desorption were 1.5 decades off, mostly too high, which only just passes, but is no better than guessing one value for all. The 16 free-energy barriers to a first reaction on metals were 26% off, mostly too low, which misses (rev-vdW-DF2 was 26% off, mostly too low, and misses). The 14 free-energy barriers to a layer's decomposition on metals were 51% off, mostly too high, which misses, and is no better than guessing one value for all (rev-vdW-DF2 was 50% off, and misses). The worst was four times too high, in a perfect layer that left its fragments no free site, and 3 more layers gave no value. The 10 chances that a precursor reacts at a collision were 4.2 decades off, too high in 8, which misses, and is no better than guessing one value for all (rev-vdW-DF2 was 4.0 decades off, too high in 8, and misses). About half of those references are our estimates from the dose that saturates a face, whereas the calculation is for its best site. The 12 chances that H₂ or CH₄ reacts at a collision with a metal were 1.6 decades off, too high in 12, which passes (rev-vdW-DF2 was 1.0 decades off, too high in 10, and passes). The 43 full layers' densities were 27% off, which misses. On metals the outcome was right for 42 of 43 molecules that react on heating, and 18 of 27 that leave whole, which misses. Another 5 of its slowest cases hadn't ended. No rate was checked for a precursor of Mo, Ru or Hf, on a native oxide, or for any precursor on a layer. The SiO₂ slab isn't in its lowest form. The values here count from the slab as it was prepared, unless they say otherwise.", "definitions": "Energies are electronic ones, in eV, with no zero-point term. A binding energy, a top and a reaction energy count from the surface and the molecule apart, and are negative where they lie lower. A reaction's top is its highest saddle, or what stands in for one, and its products may lie higher still. Its barrier is that top above the whole molecule's bound state, as it's given. No barrier was searched between that state and the gas or a path's start, so the desorption barrier is taken as the binding's size. A reaction's values are those of the site where its path was followed, and its product may lie lower at another. A table of the fastest reaction's rates takes each method's own fastest at each temperature. But on a layer each reaction's way in from the gas was followed too, and gives the top where it's the harder step. A layer's loss counts from the intact layer, with any co-reactant apart. It's that of one of the better-held molecules, so a weaker one may go sooner, and the last ones later. A method that has no value for it is given r²SCAN+rVV10's in the fates. Those and the uptakes are a freshly dosed layer's, before any co-reactant. A star marks what is bound to the surface, and ·H a molecule or ligand that has taken up a hydrogen.", "rates": {"about": "Rates are by transition-state theory, from each named method's energies on r²SCAN+rVV10's structures, with a value for each temperature. The spread is the range of the methods' logarithms. rev-vdW-DF2 and optB88-vdW are close kin, so their agreement shows little. Gases are ideal, with their translation, rigid rotation, symmetry number and spin. Calculated vibrations are r²SCAN+rVV10's harmonic ones, of the whole molecule and of the surface's light atoms that it engages. A small imaginary one counts as real, and any under 50 cm⁻¹ is raised to that. Estimated vibrations come from a rule of ours, which turns a gas's rigid motions into soft vibrations and is fitted to calculated ones, so their prefactors are only typical ones. On 919 calculated states, most of them outside that fit, it misses the free energy's thermal part by 12% on average (about 13-fold in a rate at 280 °C), and by far more with bulky ligands, so it's shifted to match a like calculated state where there is one. For a bulky precursor that is bonded or reacting on an insulator's layer, that shift instead comes from fits of ours to how tightly its structure is held, made on about 4,000 calculated states. With each face left out in turn, they miss those states' thermal part by 5% on average (about threefold in a rate at 250 °C). They're less sure in the most crowded states, and at a top that is no saddle. On a conductor's layer the same fits are used, and are less sure, since they were made on insulators. They're corrected there by half of their mean miss on the clean face, for that precursor or else for others. Every site is taken to cover 0.2 nm², to match the calculated one, to ignore its neighbours and to trap each molecule that strikes it while it's empty. Desorption follows from that by detailed balance. “At once” marks a constant over kT/h, about 10¹³ s⁻¹, where this theory fails and no spread is given. A reaction's rate is how fast an unreacted site is converted for good, if that were its only reaction. A product can fall back until its by-product leaves, or until a further step uses it up, which is assumed to take a second. Only the time that a site spends unreacted is counted, so a rate can exceed that step's. A reaction with no barrier, whose product lies below the bound molecule, is taken straight from the gas, with no wait as that molecule, so its rate is an upper limit. A layer's group that leaves as a molecule counts as lost only once it's in the gas. An H atom that splits off an arriving molecule on a metal is assumed not to return. The rate includes the wait for a molecule, so it can't exceed the collisions, and methods that all reach that limit may still differ on the barrier. Tunnelling, other conformers and a weakly bound molecule's free gliding are left out, so the spread isn't the whole error. These are single steps on an ideal face, and not rates of growth.", "celsius": [150, 250, 350], "pressures_Pa": {"precursor": 10, "inhibitor": 100, "co-reactant": 100}}, "surfaces": {"Mo(110)": {"is": "bare Mo(110)", "work_function_eV": {"r²SCAN+rVV10": 4.74}}, "SiO₂": {"is": "amorphous SiO₂ with 4.1 OH per nm²", "note": "This is one patch of 1.5 nm² of one glass, whose sites differ from each other and from other patches'. It has strained small rings, and hollows about 5 Å deep.", "slab's_band_edges_from_the_vacuum_eV": {"r²SCAN+rVV10": {"highest_filled": -8.15, "lowest_empty": -1.93}, "HSE06-D3(BJ)": {"highest_filled": -9.09, "lowest_empty": -1.75}}}}, "precursor_on_the_clean_surfaces": {"Mo(110)": {"cell": "1.12 nm², 64 atoms before the gas, 3×3 k-points and 540 eV", "doubts": ["Some of these results are doubtful; see the notes after them."], "whole_molecule": {"held_by": "9 bonds between its C and the face's Mo, 4 bonds between its Mo and the face's Mo and 5 bonds between its O and the face's Mo", "shortest_distances_Å": {"its C to the face's Mo": 2.02, "its Mo to the face's Mo": 2.69, "its O to the face's Mo": 2.12}, "its_most_stretched_bond": "Mo–C, by 22%", "bader_charge_of_the_bound_molecule_e": -3.18, "binding_energy_eV": {"r²SCAN+rVV10": -5.35, "rev-vdW-DF2": -4.77, "optB88-vdW": -4.51, "spread": "0.84 eV (16%)"}, "vibrations": "calculated", "desorption": {"log10_prefactor_per_second_at_250_C": 20.0, "log10_rate_constant_per_second": {"r²SCAN+rVV10": [-44.3, -32.0, -23.7], "rev-vdW-DF2": [-37.4, -26.4, -19.0], "optB88-vdW": [-34.3, -23.9, -16.9], "spread": [10.0, 8.1, 6.8]}}}, "fastest_reaction_by_r²SCAN+rVV10_at_250_C": {"equation": "Mo(CO)₆ → Mo(CO)₅* + CO*", "doubts": ["Some of these results are doubtful; see the notes after them."], "sort": "scission of its Mo–CO bond", "lengths_at_its_top_Å": {"Mo–C, parting": 2.7}, "bader_charge_of_the_gas's_atoms_at_its_end_e": -3.06, "barrier_eV": {"r²SCAN+rVV10": 0.04, "rev-vdW-DF2": 0.15, "optB88-vdW": 0.19, "spread": "0.15 eV"}, "top_eV": {"r²SCAN+rVV10": -5.31, "rev-vdW-DF2": -4.62, "optB88-vdW": -4.32, "spread": "0.99 eV (19%)"}, "reaction_energy_eV": {"r²SCAN+rVV10": -5.92, "rev-vdW-DF2": -5.3, "optB88-vdW": -5.03, "spread": "0.89 eV (15%)"}, "vibrations": "calculated", "log10_prefactor_per_second_at_250_C": 12.5, "notes_on_the_results": {"doubts": ["One of its bonds parts where no saddle was located, so its saddle is that of another stage.", "Its reaction energy is that of a lower form of the product, to which no way was calculated."]}}, "log10_rate_of_the_fastest_reaction_per_site_per_second": {"r²SCAN+rVV10": [4.2, 4.1, 4.1], "rev-vdW-DF2": [4.2, 4.1, 4.1], "optB88-vdW": [4.2, 4.1, 4.1], "spread": [0.0, 0.0, 0.0]}, "notes_on_the_results": {"doubts": ["The bound molecule has a bond far longer than in the gas (Mo–C, by 22%), so it's only loosely called whole."]}}, "SiO₂": {"cell": "1.45 nm², 101 atoms before the gas, 1×1 k-points and 540 eV", "whole_molecule": {"held_by": "2 hydrogen bonds between its O and the face's H", "shortest_distances_Å": {"its O to the face's H": 1.9}, "bader_charge_of_the_bound_molecule_e": 0.0, "binding_energy_eV": {"r²SCAN+rVV10": -0.76, "rev-vdW-DF2": -0.64, "optB88-vdW": -0.95, "HSE06-D3(BJ)": -0.89, "ωB97M-V": -0.78, "spread": "0.31 eV (41%)"}, "vibrations": "calculated", "desorption": {"log10_prefactor_per_second_at_250_C": 17.6, "log10_rate_constant_per_second": {"r²SCAN+rVV10": [9.9, 11.4, 12.3], "rev-vdW-DF2": [11.3, 12.5, "at once"], "optB88-vdW": [7.5, 9.5, 10.8], "HSE06-D3(BJ)": [8.3, 10.1, 11.3], "ωB97M-V": [9.6, 11.1, 12.2], "spread": [3.8, 3.0, null]}}}, "fastest_reaction_by_r²SCAN+rVV10_at_250_C": {"equation": "Mo(CO)₆ → Mo(CO)₅* + CO", "sort": "loss of its CO to the gas", "lengths_at_its_top_Å": {"Mo–C, parting": 3.02, "Mo–O, forming": 2.88}, "barrier_eV": {"r²SCAN+rVV10": 1.13, "rev-vdW-DF2": 1.16, "optB88-vdW": 1.09, "HSE06-D3(BJ)": 1.14, "ωB97M-V": 0.99, "spread": "0.17 eV (15%)"}, "top_eV": {"r²SCAN+rVV10": 0.37, "rev-vdW-DF2": 0.52, "optB88-vdW": 0.14, "HSE06-D3(BJ)": 0.25, "ωB97M-V": 0.22, "spread": "0.38 eV (103%)"}, "reaction_energy_with_the_by_product_in_the_gas_eV": {"r²SCAN+rVV10": 0.25, "rev-vdW-DF2": 0.41, "optB88-vdW": 0.06, "HSE06-D3(BJ)": 0.16, "ωB97M-V": 0.05, "spread": "0.36 eV (144%)"}, "desorption_barrier_of_the_by_product_eV": {"r²SCAN+rVV10": 0.11, "rev-vdW-DF2": 0.09, "optB88-vdW": 0.14, "HSE06-D3(BJ)": 0.12, "ωB97M-V": 0.11, "spread": "0.05 eV (45%)"}, "vibrations": "calculated", "log10_prefactor_per_second_at_250_C": 13.3}, "log10_rate_of_the_fastest_reaction_per_site_per_second": {"r²SCAN+rVV10": [-5.7, -4.7, -4.0], "rev-vdW-DF2": [-7.4, -6.1, -5.2], "optB88-vdW": [-2.9, -2.5, -2.1], "HSE06-D3(BJ)": [-4.2, -3.5, -3.0], "ωB97M-V": [-3.8, -3.2, -2.7], "spread": [4.5, 3.6, 3.1]}}}, "inhibitor_on_the_clean_surfaces": {"Mo(110)": {"cell": "1.12 nm², 64 atoms before the gas, 3×3 k-points and 510 eV", "whole_molecule": {"held_by": "10 bonds between its C and the face's Mo and 1 bond between its N and the face's Mo", "shortest_distances_Å": {"its C to the face's Mo": 2.2, "its N to the face's Mo": 2.3}, "its_most_stretched_bond": "C–C, by 5%", "bader_charge_of_the_bound_molecule_e": -0.97, "binding_energy_eV": {"r²SCAN+rVV10": -3.47, "rev-vdW-DF2": -3.16, "optB88-vdW": -2.94, "spread": "0.53 eV (15%)"}, "vibrations": "calculated", "desorption": {"log10_prefactor_per_second_at_250_C": 19.2, "log10_rate_constant_per_second": {"r²SCAN+rVV10": [-22.3, -14.3, -9.0], "rev-vdW-DF2": [-18.6, -11.3, -6.4], "optB88-vdW": [-16.0, -9.2, -4.7], "spread": [6.3, 5.1, 4.3]}}}, "fastest_reaction_by_r²SCAN+rVV10_at_250_C": {"equation": "aniline → NHPh* + H*, by N–H scission", "doubts": ["Some of these results are doubtful; see the notes after them."], "sort": "scission of its N–H bond", "lengths_at_its_top_Å": {"N–H, parting": 1.4}, "bader_charge_of_the_gas's_atoms_at_its_end_e": -1.69, "barrier_eV": {"r²SCAN+rVV10": 0.92, "rev-vdW-DF2": 0.9, "optB88-vdW": 0.92, "spread": "0.02 eV (2%)"}, "reaction_energy_eV": {"r²SCAN+rVV10": -3.72, "rev-vdW-DF2": -3.34, "optB88-vdW": -3.16, "spread": "0.56 eV (15%)"}, "vibrations": "calculated", "log10_prefactor_per_second_at_250_C": 13.4, "notes_on_the_results": {"doubts": ["By r²SCAN+rVV10 at 250 °C its H could return within a second, so its rate holds only if that H is carried off.", "Its reaction energy is that of a lower form of the product, to which no way was calculated."]}}, "log10_rate_of_the_fastest_reaction_per_site_per_second": {"r²SCAN+rVV10": [4.4, 5.3, 5.3], "rev-vdW-DF2": [4.6, 5.3, 5.3], "optB88-vdW": [4.4, 5.3, 5.3], "spread": [0.2, 0.0, 0.0]}, "other_reactions": [{"equation": "aniline → C₆H₆N* + H*, by C–H scission", "r²SCAN+rVV10": {"reaction_energy_eV": -3.48}}]}, "SiO₂": {"cell": "1.45 nm², 101 atoms before the gas, 1×1 k-points and 540 eV", "whole_molecule": {"held_by": "1 hydrogen bond between its N and the face's H", "shortest_distances_Å": {"its N to the face's H": 1.73}, "bader_charge_of_the_bound_molecule_e": 0.11, "binding_energy_eV": {"r²SCAN+rVV10": -1.13, "rev-vdW-DF2": -1.03, "optB88-vdW": -1.3, "HSE06-D3(BJ)": -1.16, "ωB97M-V": -1.17, "spread": "0.27 eV (24%)"}, "vibrations": "calculated", "desorption": {"log10_prefactor_per_second_at_250_C": 17.4, "log10_rate_constant_per_second": {"r²SCAN+rVV10": [5.1, 7.5, 9.0], "rev-vdW-DF2": [6.3, 8.5, 9.9], "optB88-vdW": [3.1, 5.8, 7.7], "HSE06-D3(BJ)": [4.7, 7.2, 8.8], "ωB97M-V": [4.7, 7.1, 8.7], "spread": [3.2, 2.7, 2.2]}}}, "fastest_reaction_by_r²SCAN+rVV10_at_250_C": {"equation": "OH* + aniline → NHPh* + H₂O", "doubts": ["Some of these results are doubtful; see the notes after them."], "sort": "condensation of its N–H with the face's O–H group", "lengths_at_its_top_Å": {"N–H, parting": 1.34, "O–H, parting": 1.34, "Si–N, forming": 1.85, "H–O, forming": 1.18}, "barrier_eV": {"r²SCAN+rVV10": 1.66, "rev-vdW-DF2": 1.54, "optB88-vdW": 1.68, "HSE06-D3(BJ)": 1.67, "ωB97M-V": 1.8, "spread": "0.26 eV (16%)"}, "desorption_barrier_of_the_by_product_eV": {"r²SCAN+rVV10": 0.5, "rev-vdW-DF2": 0.38, "optB88-vdW": 0.46, "HSE06-D3(BJ)": 0.39, "ωB97M-V": 0.47, "spread": "0.12 eV (24%)"}, "vibrations": "calculated", "log10_prefactor_per_second_at_250_C": 11.8, "notes_on_the_results": {"doubts": ["An approximate top stands in for its transition state, so its rate is rough.", "Its top is a saddle that a separate search of ours found, and wasn't converged again here."]}}, "log10_rate_of_the_fastest_reaction_per_site_per_second": {"r²SCAN+rVV10": [-6.4, -4.9, -4.1], "rev-vdW-DF2": [-5.8, -4.7, -4.0], "optB88-vdW": [-6.5, -3.6, -3.0], "HSE06-D3(BJ)": [-6.5, -4.7, -4.0], "ωB97M-V": [-8.1, -5.9, -5.0], "spread": [2.3, 2.3, 2.0]}, "other_reactions": [{"equation": "aniline → NHPh* + H*, by N–H scission, opening one of the face's Si–O bonds", "r²SCAN+rVV10": {"reaction_energy_eV": -0.46}, "notes_on_the_results": {"doubts": ["At 250 °C its product mostly falls back."]}}]}}, "inhibitor_layers": {"Mo(110)": {"form": "a layer of C₆H₆N from aniline, held by N–Mo and C–Mo bonds (aniline → C₆H₆N* + ½ H₂)", "molecules_in_the_cell": 4, "molecules_per_nm2": 2.6, "height_Å": 2.8, "bonds_to_the_face": {"N–Mo": {"for_each_molecule": 2.2, "mean_Å": 2.29}, "C–Mo": {"for_each_molecule": 9.5, "mean_Å": 2.43}}, "share_of_the_face_hidden_from_above": 0.93, "widest_opening_from_above_Å": 1.1, "widest_opening_with_one_missing_Å": 4.7, "energy_of_adding_the_first_eV": {"r²SCAN+rVV10": -3.3, "rev-vdW-DF2": -3.06, "optB88-vdW": -2.84, "spread": "0.46 eV (14%)"}, "loss_by_H₂": {"equation": "C₆H₆N* + H₂ → aniline + H*", "doubts": ["Some of these results are doubtful; see the notes after them."], "top_eV": {"r²SCAN+rVV10": 1.12, "rev-vdW-DF2": 1.14, "optB88-vdW": 1.23, "spread": "0.11 eV (10%)"}, "note": "In r²SCAN+rVV10 its top is crossed far faster than this, and the rate is set by the escape of what leaves.", "reaction_energy_with_the_by_product_adsorbed_eV": {"r²SCAN+rVV10": -0.27, "rev-vdW-DF2": -0.11, "optB88-vdW": -0.04, "spread": "0.23 eV (85%)"}, "reaction_energy_with_the_by_product_in_the_gas_eV": {"r²SCAN+rVV10": 2.42, "rev-vdW-DF2": 2.2, "optB88-vdW": 2.02, "spread": "0.40 eV (17%)"}, "the_same_with_the_product_settled_to_a_lower_form_which_the_rates_do_not_use_eV": {"r²SCAN+rVV10": 2.03, "rev-vdW-DF2": 1.83, "optB88-vdW": 1.66, "spread": "0.37 eV (18%)"}, "vibrations": "calculated", "notes_on_the_results": {"doubts": ["A stretch of its way has no located saddle, and a higher one may lie there.", "One of its bonds parts where no saddle was located, so its saddle is that of another stage.", "The layer is crowded, in that its weakest molecule gains 0.5 eV less than a lone one in r²SCAN+rVV10. Any one molecule's loss can relieve that, so a fast loss may only thin the layer."]}}}, "SiO₂": {"form": "a layer of C₆H₆N from aniline, held by N–Si bonds, in place of some of the face's OH (aniline + OH* → C₆H₆N* + H₂O)", "molecules_in_the_cell": 5, "molecules_per_nm2": 3.4, "height_Å": 3.9, "bonds_to_the_face": {"N–Si": {"mean_Å": 1.7}}, "hydrogen_bonds": {"the face's O–H to its N": {"for_each_molecule": 0.2, "mean_Å": 1.78}, "its N–H to the face's O": {"for_each_molecule": 0.2, "mean_Å": 2.17}}, "share_of_the_face_hidden_from_above": 0.81, "widest_opening_from_above_Å": 3.2, "widest_opening_with_one_missing_Å": 4.3, "energy_of_adding_the_first_eV": {"r²SCAN+rVV10": 0.11, "rev-vdW-DF2": 0.12, "optB88-vdW": -0.07, "HSE06-D3(BJ)": -0.05, "ωB97M-V": 0.0, "spread": "0.19 eV (173%)"}, "notes_on_the_results": {"doubts": ["By r²SCAN+rVV10 this form wouldn't be taken up in 100 s at 100 Pa and then stay for a second, between 100 and 300 °C, so the layer may not form.", "At 200 °C, with the inhibitor at 100 Pa and what it gives off at 0.1 Pa, this layer's free energy is about 0.4 eV a cell above that of a layer of 1 molecule, by r²SCAN+rVV10 and a lone molecule's thermal terms. So it would fill only with more of the inhibitor, or less of that gas."]}}}, "precursor_on_a_full_layer": {"Mo(110)": {"cell": "1.54 nm², with 140 atoms in the slab and its layer, 2×2 k-points and a cutoff of 540 eV", "not_searched": ["No attack on the inhibitor was searched, since none of the usual sorts suits it and this precursor."], "whole_molecule": {"held_by": "no bond or hydrogen bond, going by distances", "shortest_distances_Å": {"its O to an inhibitor's H": 2.33}, "height_of_its_Mo_above_the_undisturbed_layer's_highest_heavy_atom_Å": 4.3, "bader_charge_of_the_bound_molecule_e": -0.05, "binding_energy_eV": {"r²SCAN+rVV10": -0.53, "rev-vdW-DF2": -0.42, "optB88-vdW": -0.6, "spread": "0.18 eV (34%)"}, "vibrations": "estimated", "desorption": {"log10_prefactor_per_second_at_250_C": 16.4, "log10_rate_constant_per_second": {"r²SCAN+rVV10": [11.4, 12.4, 13.0], "rev-vdW-DF2": [12.7, "at once", "at once"], "optB88-vdW": [10.7, 11.8, 12.5], "spread": [2.0, null, null]}}}, "fastest_reaction_by_r²SCAN+rVV10_at_250_C": {"equation": "Mo(CO)₆ → Mo(CO)₅* + CO*", "sort": "scission of its Mo–CO bond", "lengths_at_its_top_Å": {"Mo–C, parting": 3.17}, "barrier_eV": {"r²SCAN+rVV10": 1.36, "rev-vdW-DF2": 1.47, "optB88-vdW": 1.54, "spread": "0.18 eV (13%)"}, "top_eV": {"r²SCAN+rVV10": 0.83, "rev-vdW-DF2": 1.05, "optB88-vdW": 0.94, "spread": "0.22 eV (27%)"}, "reaction_energy_eV": {"r²SCAN+rVV10": -0.76, "rev-vdW-DF2": -0.45, "optB88-vdW": -0.62, "spread": "0.31 eV (41%)"}, "vibrations": "estimated", "log10_prefactor_per_second_at_250_C": 10.7}, "log10_rate_of_the_fastest_reaction_per_site_per_second": {"r²SCAN+rVV10": [-11.7, -9.8, -8.6], "rev-vdW-DF2": [-14.3, -11.9, -10.6], "optB88-vdW": [-13.0, -10.9, -9.6], "spread": [2.6, 2.1, 2.0]}}, "SiO₂": "It wasn't calculated, since this layer isn't shown to stay at any of these temperatures, by any of the methods."}, "precursor_on_a_layer_with_one_molecule_missing": {"Mo(110)": {"cell": "1.54 nm², with 127 atoms in the slab and its layer, 2×2 k-points and a cutoff of 540 eV", "not_searched": ["No further reaction was searched, since in the learned potential the precursor reacts freely with the face itself.", "The products of scission of its Mo–CO bond didn't keep their bonds as DFT relaxed them."], "whole_molecule": {"held_by": "bonding of its O to the face's Mo", "shortest_distances_Å": {"its O to the face's Mo": 2.25}, "height_of_its_Mo_above_the_undisturbed_layer's_highest_heavy_atom_Å": 2.7, "bader_charge_of_the_bound_molecule_e": -0.29, "binding_energy_eV": {"r²SCAN+rVV10": -0.65, "rev-vdW-DF2": -0.48, "optB88-vdW": -0.67, "spread": "0.19 eV (29%)"}, "vibrations": "estimated", "desorption": {"log10_prefactor_per_second_at_250_C": 17.0, "log10_rate_constant_per_second": {"r²SCAN+rVV10": [9.6, 11.1, 12.0], "rev-vdW-DF2": [11.7, 12.8, "at once"], "optB88-vdW": [9.4, 10.9, 11.9], "spread": [2.3, 1.9, null]}}}, "fastest_reaction_by_r²SCAN+rVV10_at_250_C": {"equation": "Mo(CO)₆ → its products* (Mo–C parted)", "doubts": ["Some of these results are doubtful; see the notes after them."], "sort": "the reaction of a pose as DFT relaxed it", "reaction_energy_eV": {"r²SCAN+rVV10": -5.25, "rev-vdW-DF2": -4.62, "optB88-vdW": -4.48, "spread": "0.77 eV (15%)"}, "vibrations": "estimated", "notes_on_the_results": {"doubts": ["No barrier was found on the path to its product, so its rate is an upper limit.", "That nothing hinders its way from the gas is the learned potential's finding alone."]}}, "log10_rate_of_the_fastest_reaction_per_site_per_second": {"r²SCAN+rVV10": [4.2, 4.2, 4.1], "rev-vdW-DF2": [4.2, 4.2, 4.1], "optB88-vdW": [4.2, 4.2, 4.1], "spread": [0.0, 0.0, 0.0]}}, "SiO₂": "It wasn't calculated, since this layer isn't shown to stay at any of these temperatures, by any of the methods."}, "comparison": {"about": "These are calculated steps on ideal slabs, and no forecast of whether or where a film grows, even where the methods agree. A rule that we built on such steps called 22 of 50 published cases of selective deposition rightly (44%), where always saying “no selectivity” gets 25. What follows comes from the same states as the rates above. The precursor's uptake is how often an empty site gains it for at least a second. Where the bound molecule stays that long, every collision is assumed to count, less any that a calculated saddle before that state turns back. Otherwise it's the collisions times the chance of its likeliest reaction that leaves its central atom there. It has a range where a product can fall back or carry that atom off, or where the whole molecule, if it ignored its neighbours, would fill most sites but leaves within a second, as the further step that uses that state up takes a second or no time. Where r²SCAN+rVV10 has a by-product leave within that second, its calculated exit is the further step, and gives no range. By our own criterion the inhibitor stays where a lone molecule takes the layer's form within 100 s at 100 Pa, and then can't return to the gas within a second. A form that loses an H to a metal, or an acidic one to a bare metallic nitride's N or a metal's adsorbed O (whose hop to the metal is assumed), stays instead unless it's over 0.2 eV uphill in free energy, with that H adsorbed or gone as H₂ at 0.1 Pa, and always where we lack the H's energy. The layer is then taken to be complete, unless heat removes one of its molecules, or takes one over the top of a scission on a metal (other than a β hydrogen's), within a second, which may only thin it, and the precursor then has no rate. Nor has it where a form that wouldn't last crosses such a top, or loses one of two fragments other than H, sooner than it returns to the gas. Otherwise, where no form stays the surface is taken to be clean, though a few molecules may still break there, and where only another form does, whose layer wasn't calculated, the precursor has no rate. A layer is full by our own cut-off on what a further molecule gains, and a missing molecule's site is as it was before the inhibitor came. Further bonds, cross-links and reactions of a molecule's leftover ligands are left out, and only a few sorts of loss were searched. A form that has given off a by-product is assumed not to return, though on a hydroxylated oxide it might, by taking a neighbouring OH's proton.", "the_inhibitor's_fate": {"Mo(110)": {"note": "These leave out its decomposition, which has no calculated rate.", "r²SCAN+rVV10": ["stays unless it decomposes", "stays unless it decomposes", "stays unless it decomposes"], "rev-vdW-DF2": ["stays unless it decomposes", "stays unless it decomposes", "stays unless it decomposes"], "optB88-vdW": ["stays unless it decomposes", "stays unless it decomposes", "stays unless it decomposes"]}, "SiO₂": {"r²SCAN+rVV10": ["reacts too slowly to stay", "reacts too slowly to stay", "reacts too slowly to stay"], "rev-vdW-DF2": ["reacts too slowly to stay", "reacts too slowly to stay", "reacts too slowly to stay"], "optB88-vdW": ["reacts too slowly to stay", "reacts too slowly to stay", "reacts too slowly to stay"], "HSE06-D3(BJ)": ["reacts too slowly to stay", "reacts too slowly to stay", "reacts too slowly to stay"], "ωB97M-V": ["reacts too slowly to stay", "reacts too slowly to stay", "reacts too slowly to stay"]}}, "log10_of_the_precursor's_uptake_on_Mo(110)_over_that_on_SiO₂": {"without the inhibitor": {"r²SCAN+rVV10": [9.9, 8.8, 8.1], "rev-vdW-DF2": [11.6, 10.3, 9.3], "optB88-vdW": [7.1, 6.6, 6.2], "spread": [4.5, 3.7, 3.1]}}, "at_250_C": {"the inhibitor": "By r²SCAN+rVV10, on Mo(110) the inhibitor stays unless it decomposes, and on SiO₂ it reacts too slowly to stay. On Mo(110) no rate is given for the layer's loss by heat. On SiO₂ the inhibitor would react in about 10^4.9 s, so a longer dose or a slightly lower barrier would leave some of it. On SiO₂ the inhibitor's own barrier is rough, as its top is no saddle. The film's own surface is like Mo(110), so in this model further doses of the inhibitor would fare on the film as they do there.", "without the inhibitor": "By r²SCAN+rVV10, on Mo(110) the precursor binds by 5.4 eV and stays, and is assumed to be taken up at every collision, which is an upper limit, as any barrier on its way in is left out. On Mo(110) its bound state already has a bond far longer than in the gas, and so is partly reacted. On SiO₂ the precursor is taken up by reacting (Mo(CO)₆ → Mo(CO)₅* + CO), at about 10^-5 s⁻¹. Its calculated uptake is at least tenfold faster on Mo(110) by all 3 methods."}}, "run_times": {"about": "Measured hours of all the calculations that this pair draws on, most of which other records share. A card is a GPU.", "programs": ["dft", "dft", "PET-MAD-S 1.6.0", "simple-dftd3 1.7"], "r²SCAN+rVV10": {"core_hours": 798.49, "card_hours": 0.94}, "rev-vdW-DF2": {"core_hours": 104.09}, "optB88-vdW": {"core_hours": 98.18}, "HSE06-D3(BJ)": {"core_hours": 2.68, "card_hours": 0.11}, "ωB97M-V": {"core_hours": 6.82, "card_hours": 0.22}, "searches, and other runs": {"core_hours": 332.31, "card_hours": 0.21}}}